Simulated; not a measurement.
{"material": "amorphous Mo₄₉Si₂₉Al₂₂", "nominal_atomic_percent": {"Al": 22.0, "Mo": 49.0, "Si": 29.0}, "how_its_cells_were_made": "The learned potential PET-MAD-S 1.6 cooled 6 melts of about 100 atoms (starting temperature 2200 to 2500 K) at 24 to 28 K/ps, with its pressure corrected to DFT's, to 45% of their starting temperature, and then to 300 K in a few ps. VASP, in r²SCAN at one k-point, without spin, then relaxed each glass's atoms and volume at 0 K. So fast a quench leaves more disorder than a real glass has, and the composition may really crystallise or unmix.", "cell": "Number 2 of 6. One cell's values scatter about the glass's.", "atoms_in_the_cell": {"Al": 22, "Mo": 49, "Si": 29}, "structure": {"method": "A learned potential's quench, relaxed in r²SCAN by VASP.", "cubic_cell_side_angstrom": 11.408, "positions_angstrom": {"Al": [[9.0, 4.86, 6.32], [2.77, 9.84, 7.8], [4.06, 8.56, 11.23], [4.31, 9.4, 2.55], [6.0, 10.38, 4.59], [3.15, 7.25, 7.37], [9.14, 1.33, 10.08], [5.18, 6.52, 5.95], [7.18, 0.6, 0.12], [1.81, 4.72, 0.44], [0.53, 7.3, 8.1], [1.58, 10.04, 5.38], [1.3, 7.36, 5.34], [3.29, 2.86, 4.03], [3.74, 0.11, 4.92], [2.74, 0.77, 2.57], [11.13, 1.03, 8.07], [9.45, 5.96, 8.96], [3.59, 3.86, 1.82], [10.39, 1.89, 3.68], [4.43, 4.43, 8.19], [8.02, 8.82, 4.39]], "Mo": [[3.15, 4.78, 5.81], [9.45, 7.6, 7.08], [1.85, 0.57, 9.56], [4.5, 4.11, 10.76], [0.96, 2.84, 2.24], [8.96, 3.93, 10.38], [6.54, 7.64, 1.09], [9.8, 0.52, 1.32], [7.99, 4.6, 1.92], [5.23, 4.76, 3.82], [3.98, 8.89, 5.53], [7.52, 6.18, 4.71], [1.79, 5.28, 3.19], [3.02, 1.83, 0.15], [10.97, 10.9, 10.16], [4.38, 10.87, 9.92], [1.45, 2.88, 7.55], [3.76, 6.57, 1.46], [5.6, 2.25, 1.75], [1.41, 1.31, 4.93], [8.85, 7.28, 2.53], [0.38, 5.14, 9.74], [1.76, 8.61, 2.95], [6.9, 4.84, 9.22], [8.83, 9.34, 0.23], [5.25, 11.23, 7.09], [5.85, 7.64, 3.59], [6.94, 10.47, 2.14], [10.61, 7.89, 10.33], [0.09, 2.6, 10.73], [4.31, 2.4, 6.39], [6.47, 4.03, 6.59], [10.69, 9.0, 4.49], [10.1, 4.59, 3.68], [10.1, 2.53, 6.14], [4.97, 8.57, 8.64], [8.61, 0.14, 4.41], [7.4, 7.76, 9.52], [10.72, 5.46, 0.85], [2.82, 6.56, 9.96], [11.26, 9.78, 7.63], [2.36, 10.23, 0.85], [0.1, 5.28, 6.53], [5.99, 1.69, 4.16], [6.5, 1.83, 9.34], [0.33, 11.05, 3.09], [8.57, 0.26, 7.66], [1.65, 8.89, 9.96], [6.7, 8.88, 6.75]], "Si": [[10.08, 6.67, 4.91], [6.81, 3.36, 11.36], [4.04, 1.82, 8.91], [7.0, 1.52, 6.33], [9.1, 9.51, 8.91], [7.9, 1.71, 2.44], [0.78, 3.63, 4.86], [5.71, 5.14, 1.35], [9.09, 9.82, 6.28], [7.24, 6.46, 7.34], [10.81, 0.04, 5.69], [8.29, 2.85, 8.01], [8.59, 6.48, 0.03], [2.3, 3.41, 9.78], [2.56, 0.73, 7.1], [4.71, 11.38, 0.97], [5.33, 6.5, 10.44], [6.79, 10.56, 8.98], [7.69, 3.64, 4.28], [11.34, 9.51, 0.84], [3.51, 6.88, 4.0], [6.29, 9.63, 11.14], [1.27, 7.24, 0.61], [9.88, 3.09, 1.38], [9.42, 9.82, 2.59], [11.31, 6.95, 2.81], [2.06, 5.21, 7.98], [0.84, 0.69, 0.74], [10.53, 3.6, 8.34]]}}, "density": {"method": "The volume that VASP's r²SCAN gave after the learned potential's quench.", "known_error": "Against 31 measured amorphous metals it was 3% high on average, and its root-mean-square error in a change was 9%.", "g_per_cm3": 6.83}, "resistivity": {"method": "Calculated by the Kubo–Greenwood formula, in r²SCAN without spin, by our plane-wave PAW DFT code, at 500 eV on a shifted 3×3×3 mesh. The formula's delta function is broadened to a half-width of 0.1 eV at 1/e of its height. The conductivity is averaged over the axes. The structure is VASP's relaxed one, with no thermal motion, so the temperature enters only by the Fermi function. Spin–orbit coupling, localisation beyond the cell, and a real sample's impurities, voids and surfaces are left out.", "known_error": "It narrowly missed our bar on 93 measured amorphous metals with under 40% of Mn, Fe and Co. It was about 10% low on average, and the root-mean-square error of the logarithm was 26% (32% among films), against 53% for one constant. By a split made afterwards, the 71 that are based on transition metals give 21% against 28%, with 83% of clearly different pairs in the right order, where our bar is 85%. All ten that measure over 300 µΩ cm came out at 0.4 to 0.7 of that. Only one of the 93 held nitrogen, and none was a boride or phosphide of an early transition metal.", "cautions": ["Some of these results are doubtful; see the notes after them."], "at_300_k_microohm_cm": 243.0, "at_other_broadenings_microohm_cm": {"0.05 eV": 268.0, "0.2 eV": 218.0, "0.4 eV": 191.0}, "notes_on_the_results": {"cautions": ["In this cell, the program found no broadening at which the conductivity is level at 300 K.", "The ten checked alloys that were calculated at over 200 µΩ cm came out at 0.5 to 1.4 of their measured values, and mostly too low."]}}, "density_of_states": {"method": "Our sums over the same levels, in r²SCAN without spin, by our plane-wave PAW DFT code, each broadened by exp(−x²/s²) with s = 0.15 eV, and counting both spins.", "known_error": "It wasn't checked against measurements. A measured Sommerfeld coefficient is larger than the bare one, by the electrons' coupling to vibrations and spins.", "at_the_fermi_level_per_ev_and_atom": 0.49}, "run_times": ["r²SCAN ground state and Kubo–Greenwood sums in our DFT code (100 atoms): 150 s on 16 vCPUs (AMD EPYC)."]}